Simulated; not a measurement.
{"formula": "SrIrP", "space_group": "P2_13", "property": "surface energy and work function", "of": {"face": "(1 1 1)", "terminations": ["half a plane of Sr, with P at 0.57 Å beneath it as cut", "half a plane of Sr, with Ir at 0.51 Å beneath it as cut"]}, "method": {"name": "r²SCAN on a slab", "program": "dft", "known_error": "In our r²SCAN tests, work functions were 0.2 eV too low on average and up to 0.7 (37 faces of 16 crystals), and five elements' mean surface energies within 21% of measurement; compounds' are untested."}, "notes": ["The surface stress is rough: in our test on one face of a metal, it went from 0.8 to 1.9 N/m with the mesh and the thickness.", "The cut leaves half of one plane on each side, and a face that ends in a whole plane can have very different values.", "The cut breaks 11.5 Sr–P (3.09 to 3.25 Å) and 4.3 Ir–P (2.28 Å) bonds per nm², for the two new faces together.", "The slab's two sides differ, so its energy and stress are their means, and any pair of numbers is in the order of the terminations.", "The slab is bare and stoichiometric. A learned potential (PET-OMat) chose its cut and starting positions, from which r²SCAN relaxed it, with its middle held. A reconstruction may have been missed, and no other thickness was tried.", "The values leave out spin–orbit coupling."], "structure": {"cell": {"a": 6.341}, "sites": [["Sr", "4a", 0.1211, 0.1211, 0.1211], ["Ir", "4a", 0.4082, 0.4082, 0.4082], ["P", "4a", 0.84, 0.84, 0.84]], "relaxed_in": "r²SCAN", "starting_structure": "a calculated one from the Materials Project", "slab": {"atoms": 72, "thickness_A": 11.0, "surface_cell": {"a": 8.97, "b": 15.53, "gamma": 90.0}}}, "values": {"mean_surface_energy_J_per_m2": 1.31, "work_function_eV": [3.51, 3.55], "mean_tensile_surface_stress_averaged_over_directions_N_per_m": 0.3, "outer_atoms_move_out_from_slab_middle_A": [{"Sr": 0.04}, {"Sr": -0.12}]}, "ground_state": {"method": "r²SCAN", "program": "dft", "energy_above_hull_meV_per_atom": 0, "magnetic_order": "none"}, "notes_on_the_results": {"notes": ["Another cut of this face gives 1.31 J/m², as the mean of its two sides."]}, "run_times": {"this_property": ["The learned potential PET-OMat, first guess at the structure, which DFT may not use (12 atoms): 11 s on 4 vCPUs (Intel Xeon).", "The learned potential PET-OMat, screening and relaxations of candidate slabs, 3 runs (at most 112 atoms): from 36 s (1 face) to 2.4 min (9 faces) on 16 vCPUs, summing to 4.5 min.", "r²SCAN relaxation in a fixed cell, 7 runs (cell with vacuum): from 44 s (36 atoms, 25 k-points, 4 steps) to 4.8 min (72 atoms, 15 k-points, 6 steps) on 16 vCPUs (AMD EPYC), summing to 13 min.", "r²SCAN single point, 11 runs: from 24 s (12 atoms, 891 k-points) to 4.3 min (72 atoms, 28 k-points, cell with vacuum) on 16 vCPUs (AMD EPYC), summing to 18 min.", "Together these used 9.6 vCPU-hours.", "These runs were for 7 cuts of its faces together."]}}